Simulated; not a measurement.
{"material": "amorphous Al₅₄B₂₆Si₂₀ oxide", "nominal_atomic_percent": {"Al": 20.77, "B": 10.0, "O": 61.54, "Si": 7.69}, "how_its_cells_were_made": "The learned potential PET-MAD-S 1.6 cooled 6 melts of about 100 atoms (starting temperature 3300 to 4400 K) at 92 to 120 K/ps, with its pressure corrected to DFT's, to 45% of their starting temperature, and then to 300 K in a few ps. VASP, in r²SCAN+rVV10 without spin, then relaxed each glass's atoms and volume at 0 K. Springs kept the hot anions from pairing. So fast a quench leaves more disorder than a real glass has, and the composition may really crystallise or unmix.", "cell": "Number 4 of 6. One cell's values scatter about the glass's.", "atoms_in_the_cell": {"Al": 20, "B": 10, "O": 61, "Si": 8}, "structure": {"method": "A learned potential's quench, last relaxed in r²SCAN+rVV10 by our DFT code.", "cubic_cell_side_angstrom": 10.622, "positions_angstrom": {"Al": [[6.56, 9.36, 3.91], [9.55, 10.4, 2.81], [4.84, 10.52, 0.28], [3.49, 8.94, 2.7], [5.9, 1.16, 5.89], [8.69, 7.68, 3.72], [5.35, 4.83, 1.71], [4.46, 8.08, 9.24], [7.42, 4.33, 3.69], [10.45, 7.36, 7.17], [3.6, 0.68, 8.18], [2.06, 4.8, 9.25], [10.61, 4.21, 7.5], [5.72, 6.91, 4.04], [6.25, 9.8, 8.07], [0.21, 4.99, 1.25], [8.61, 2.87, 1.52], [2.68, 6.66, 0.91], [0.99, 1.97, 9.64], [0.56, 1.85, 1.7]], "B": [[8.21, 5.76, 1.57], [6.44, 6.3, 10.25], [4.03, 3.21, 6.2], [8.77, 3.21, 9.38], [9.02, 5.09, 5.79], [8.75, 9.47, 6.73], [4.67, 7.29, 6.75], [0.24, 10.04, 0.33], [5.86, 2.18, 1.56], [8.06, 2.83, 5.85]], "O": [[9.4, 1.46, 2.25], [1.62, 5.29, 7.56], [10.44, 3.32, 1.07], [10.04, 5.69, 6.48], [8.06, 3.03, 10.47], [4.17, 1.32, 9.81], [3.47, 4.41, 5.85], [0.61, 2.97, 6.43], [5.1, 0.38, 7.3], [8.35, 5.49, 4.73], [3.6, 6.63, 7.37], [5.92, 5.25, 3.37], [5.53, 9.44, 9.71], [10.03, 6.89, 8.81], [3.67, 9.63, 1.13], [3.92, 5.67, 1.51], [7.35, 0.38, 8.91], [2.62, 9.76, 3.89], [1.47, 5.57, 0.13], [7.61, 1.77, 6.65], [1.92, 0.81, 5.61], [8.52, 4.54, 2.29], [7.13, 7.78, 4.59], [6.77, 5.49, 0.76], [6.8, 2.93, 2.18], [1.31, 8.14, 7.59], [4.79, 3.08, 1.1], [10.6, 10.43, 4.18], [7.39, 9.62, 6.73], [7.65, 2.87, 4.6], [7.49, 6.58, 9.41], [3.26, 2.38, 7.07], [5.13, 8.37, 3.17], [5.22, 6.7, 10.01], [5.19, 2.76, 5.76], [0.8, 3.58, 9.03], [9.32, 2.18, 8.62], [10.36, 9.58, 1.46], [5.86, 0.9, 1.29], [5.97, 0.21, 4.51], [0.84, 5.4, 2.79], [8.1, 6.89, 2.26], [9.33, 5.79, 0.51], [0.29, 0.82, 0.15], [1.93, 6.42, 5.06], [2.16, 2.39, 0.38], [9.35, 8.35, 6.32], [10.43, 7.53, 3.88], [1.61, 1.44, 2.98], [3.58, 3.99, 9.52], [8.2, 9.43, 3.21], [9.1, 4.48, 8.85], [1.7, 1.12, 8.24], [0.73, 9.29, 9.93], [9.49, 10.55, 7.27], [5.29, 8.17, 7.6], [8.81, 3.83, 6.42], [4.81, 6.9, 5.49], [2.79, 7.59, 9.92], [3.17, 9.61, 8.65], [2.25, 7.52, 2.48]], "Si": [[1.87, 8.68, 8.98], [8.43, 0.97, 7.93], [2.67, 5.73, 6.34], [1.69, 1.88, 6.74], [1.18, 6.76, 3.6], [3.66, 2.74, 10.52], [1.51, 0.26, 4.11], [8.98, 6.01, 9.54]]}}, "density": {"method": "The volume that VASP's r²SCAN+rVV10 gave after the learned potential's quench.", "known_error": "It was 4% from the measured density (root mean square) in 45 oxide glasses and dense films.", "g_per_cm3": 2.56}, "thermal_conductivity": {"method": "Calculated by the harmonic theory of Allen and Feldman, in r²SCAN+rVV10 without spin, by our plane-wave PAW DFT code. That relaxed the cell's atoms again at its volume, to 0.003 eV/Å, and found its force constants by perturbation theory, at 500 eV and Γ. They were interpolated to 4×4×4 wavevectors, with the long-ranged forces of the Born charges. A mode's diffusivity sums its couplings to the others by the heat flux, and we gave that sum's delta function a Gaussian's standard deviation of 1.6 meV, which is four spacings of the lower half of the modes. The modes have Bose–Einstein statistics, and the structure is frozen at every temperature. Anharmonicity, the long free paths of sound waves, any electrons' heat and a film's interfaces are left out.", "known_error": "It usually reads low, and it failed its check on films. For about 55 bulk oxide glasses at room temperature, it gave a median 0.8 of the measured value, and 0.65 to 1.1 for eight in ten. About a quarter of those were measured as diffusivities, which we multiplied by our own heat capacities. For 19 oxide and nitride films the median was 0.8 too, but that range was 0.5 to 1.6, and it predicted the changes between one laboratory's films no better than assuming none. In–Zn and In–Ga–Zn oxides read 0.45 to 0.75, and no oxide of Hf or Zr could be checked. Other temperatures are nearly unchecked, and the cold values can be much lower still, as Si₃N₄'s was at 100 K.", "cautions": ["Some of these results are doubtful; see the notes after them."], "at_300_k_w_per_m_k": 0.997, "along_x_y_and_z_at_300_k_w_per_m_k": [0.98, 1.02, 0.989], "by_temperature_w_per_m_k": {"100 K": 0.462, "150 K": 0.663, "200 K": 0.81, "250 K": 0.917, "300 K": 0.997, "400 K": 1.1, "500 K": 1.17, "600 K": 1.21}, "notes_on_the_results": {"cautions": ["In this cell, some interpolated modes away from Γ are imaginary, and are left out.", "In this cell, halving or doubling the Gaussian changes the value at 100 K by 20%."]}}, "dielectric_response": {"method": "Perturbation theory in r²SCAN+rVV10 by our DFT code, on a shifted 2×2×2 mesh, with the ions' part from the harmonic modes at Γ. One soft mode can dominate that part in a cell.", "known_error": "These weren't themselves checked against measurements. In 356 oxide cells both constants were a median 2% above those of a method in VASP, whose static constant erred by about 25% against measured oxides. That one was 1.6 to 1.8 times too high for five of nine films with much La or Zr, and only 0.4 to 0.6 of the four highest measured constants, those of Nb₂O₅, SrTa₂O₆, LaLuO₃ and a bismuth borate.", "electronic_dielectric_constant": 2.46, "static_dielectric_constant": 6.3, "mean_born_charges_e": {"Al": 2.77, "B": 2.18, "O": -1.69, "Si": 3.2}}, "run_times": ["r²SCAN+rVV10 relaxation, perturbation theory with a field and Allen–Feldman sums in our DFT code (99 atoms): 386 s on 16 vCPUs (AMD EPYC)."]}